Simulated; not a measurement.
{"formula": "Mo2Te3Se", "space_group": "P-6m2", "property": "refractive index and optical absorption", "method": {"name": "r²SCAN+rVV10 by independent particles, moved to HSE06's gap, without excitons, local fields, phonons or spin–orbit coupling", "program": "dft", "known_error": "In our tests on 54 crystals with direct gaps over 1.2 eV, it missed the refractive index measured below the gap by 3% on average, while Abbe numbers were about a quarter too high, and absorption near the edge was often only half the measured."}, "notes": ["Local fields would lower the index and the absorption most for light polarised perpendicular to its layers. In our tests on four layered semiconductors, that index less the one within the layers was 0.2 to 0.6 too high, so a large birefringence may be half the real one, and a small one many times too small or of the wrong sign. If p, d or f levels of Te form a band edge, spin–orbit coupling mixes them, which can brighten a weak or forbidden transition, though not one that parity forbids, and can shrink the spread between polarisations."], "caution": "Some of these results are doubtful; see the notes after them.", "values": {"refractive_index_at_long_wavelengths": 3.92, "electronic_permittivity": 15.3, "refractive_index_at_589_nm": 5.06, "refractive_index_at_589_nm_by_polarisation": {"across c": 5.51, "along c": 4.09}, "birefringence_at_long_wavelengths": 0.822, "birefringence_at_589_nm": 1.416, "abbe_number": null, "onset_of_direct_absorption_at_1_per_μm_eV": 1.33, "onset_above_band_gap_eV": 0.81, "onset_of_direct_absorption_at_10_per_μm_eV": 1.61, "direct_absorption_at_589_nm_per_μm": 34, "efficiency_of_an_ideal_solar_cell_0.5_μm_thick_by_direct_absorption_percent": 8.3}, "structure": {"cell": {"a": 3.479, "c": 27.843}, "sites": [["Mo", "1a", 0, 0, 0], ["Mo", "1b", 0, 0, 0.5], ["Mo", "2h", "1/3", "2/3", 0.2429], ["Te", "2g", 0, 0, 0.1776], ["Te", "2g", 0, 0, 0.3082], ["Te", "2h", "1/3", "2/3", 0.4347], ["Se", "2h", "1/3", "2/3", 0.0576]], "relaxed_in": "r²SCAN+rVV10", "starting_structure": "a calculated one from the Alexandria database"}, "ground_state": {"method": "r²SCAN+rVV10", "program": "dft", "energy_above_hull_meV_per_atom": 23, "magnetic_order": "none"}, "notes_on_the_results": {"notes": ["Every transition is moved up by 0.21 eV, which makes the least direct gap 0.52 eV, as in HSE06. That is also its band gap.", "The transition across r²SCAN+rVV10's least direct gap, at K, is forbidden or nearly so: its Kane energy 2|p|²/m is under 0.01 eV. The first transition at that point whose mean Kane energy is 1 eV or more lies 0.82 eV higher.", "Direct absorption that is under 1 per μm, but can still matter in a thick piece, begins at the least direct gap of 0.52 eV.", "Some polarisation reaches 1 per μm at 1.32 eV, and at 1.65 eV all of them do, a spread of 0.33 eV. By axis, it is first reached at 1.32 eV across c and 1.65 eV along c.", "Up to 8 eV, the mean ε₂, smoothed by 0.1 eV, has peaks of 16 at 2.2 eV and 17 at 4.6 eV.", "Light of 589 nm lies above the direct gap, so the index there is the real part of a complex one, which we haven't tested and which can change fast with the wavelength. The mean index doesn't rise from 656 nm to 486, where it is 4.71 and 3.81, so it has no Abbe number.", "Sunlight (AM1.5G) offers 66.0 mA/cm² above the band gap of 0.52 eV, of which a film 500 nm thick on a mirror, with no reflection at its front, absorbs 36.1. With only the radiative loss of a perfect absorber with that gap, a film's efficiency would be 8.3%.", "Spin–orbit coupling, which is left out, narrows the least direct gap by 0.14 eV, and may move the onsets by as much.", "The onsets share the error of HSE06's gap. In our tests on 27 semiconductors to which it gave under 1 eV, HSE06 missed the measured gap by 0.2 eV on average.", "The remaining notes are on the crystal's structure and ground state.", "The crystal's relaxation began in space group P3m1 with 12 atoms in the primitive cell, and ended within 0.03 Å of the higher symmetry of space group P-6m2.", "In r²SCAN+rVV10, a gap as narrow as this crystal's is often half the real one, or less."]}, "run_times": {"this_property": ["HSE06 single point with band energies (12 atoms, 64 k-points, bands at 5 k-points): 54 s on 16 vCPUs (AMD EPYC).", "HSE06 single point (12 atoms, 64 k-points): 35 s on 16 vCPUs (AMD EPYC).", "r²SCAN+rVV10 single point with independent-particle optics (12 atoms, 200 k-points, 166 bands, k·p interpolation between the k-points): 2.1 min on 4 vCPUs (AMD EPYC).", "r²SCAN+rVV10 single point with independent-particle optics (12 atoms, 200 k-points, 1 k-point for the optics, 36 empty bands): 77 s on 4 vCPUs (AMD EPYC).", "Together these used 37 vCPU-minutes."]}}